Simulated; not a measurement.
{"formula": "Cs3BaPb2F9", "space_group": "P-3m1", "property": "band gap", "method": {"name": "HSE06, without phonons or spin–orbit coupling, but for the values that name the coupling", "program": "dft", "known_error": "In our tests on ten halides of Tl or Pb, HSE06 without spin–orbit coupling missed the measured gap by 0.3 eV on average, either way."}, "notes": ["The change that spin–orbit coupling makes to the gap is from HSE06 made self-consistent with it.", "In our tests on five halides of Tl or Pb, HSE06's gap with the coupling was 0.4 to 1.0 eV narrower than the measured one."], "values": {"band_gap_eV": 5.07, "gap_type": "direct", "valence_top_at": "Γ", "conduction_bottom_at": "Γ", "least_direct_gap_eV": 5.07, "band_gap_with_spin_orbit_eV": 4.3, "least_direct_gap_with_spin_orbit_eV": 4.3}, "structure": {"cell": {"a": 6.879, "c": 8.705}, "sites": [["Cs", "1a", 0, 0, 0], ["Cs", "2d", "1/3", "2/3", 0.2908], ["Ba", "1b", 0, 0, 0.5], ["Pb", "2d", "1/3", "2/3", 0.8333], ["F", "3e", 0.5, 0, 0], ["F", "6i", 0.1659, 0.8341, 0.6828]], "relaxed_in": "r²SCAN", "starting_structure": "a calculated one from the Alexandria database"}, "ground_state": {"method": "r²SCAN", "program": "dft", "energy_above_hull_meV_per_atom": 40, "band_gap_eV": 4.35, "band_gap_with_spin_orbit_eV": 3.55, "magnetic_order": "none"}, "run_times": {"this_property": ["HSE06 single point with band energies (15 atoms, 18 k-points, bands at 3 k-points): 29 s on 16 vCPUs (Intel Xeon).", "HSE06 single point (15 atoms, 18 k-points): 10 s on 16 vCPUs (Intel Xeon).", "HSE06+SOC single point (15 atoms, 18 k-points): 56 s on 16 vCPUs (Intel Xeon).", "Together these used 25 vCPU-minutes."]}}